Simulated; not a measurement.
{"series": "Loss of X from BiH2X as a radical, in the gas", "what_changes": "the ligand X", "about": "These values are gathered from the members' own records, and the series may have further members that aren't given here. A pair of members is compared in the methods that have both. The methods disagree on it if two put it in opposite orders, each by more than any stated margin, and it's otherwise too close to tell if one is within that margin. Signs are counted likewise. A percentage is null where the mean size is within the margin. Agreement between methods doesn't show that they're right.", "quantities": [{"quantity": "the reaction's enthalpy at 298 K, in kJ/mol", "methods_and_checks": ["Single points, in Gaussian bases, on PBE0-D3(BJ) structures, with shared vibrational and spin–orbit terms. CCSD(T) is in a triple-zeta basis, with MP2's correction to quadruple zeta. A member may never have been made. The check that follows covers only the members that are marked as within it. On 36 measured main-group bond enthalpies (nearly all to H, halogens or alkyls, and none of them to Ga or In), ωB97M-V is off by a mean of 10 kJ/mol (3.1%), and passes the marks that were set beforehand."], "members": [{"member": "BiH3 (X = H)", "ωB97M-V": 243.2, "PBE0-D3(BJ)": 238.8, "r²SCAN-D4": 240.0, "ωB97M(2)": 245.0, "CCSD(T)": 246.1}, {"member": "BiH2Me (X = Me)", "ωB97M-V": 202.8, "PBE0-D3(BJ)": 202.2, "r²SCAN-D4": 185.7, "ωB97M(2)": 208.4, "CCSD(T)": 203.8}, {"member": "BiH2Et (X = Et)", "ωB97M-V": 188.5, "PBE0-D3(BJ)": 186.6, "r²SCAN-D4": 170.1, "ωB97M(2)": 196.8, "CCSD(T)": 194.5}, {"member": "BiH2(nPr) (X = nPr, propyl)", "ωB97M-V": 191.3, "PBE0-D3(BJ)": 189.4, "r²SCAN-D4": 173.2, "ωB97M(2)": 200.1, "CCSD(T)": 198.0}, {"member": "BiH2(iPr) (X = iPr, isopropyl)", "ωB97M-V": 175.9, "PBE0-D3(BJ)": 172.6, "r²SCAN-D4": 156.7, "ωB97M(2)": 186.7, "CCSD(T)": 186.2}, {"member": "BiH2(iBu) (X = iBu, isobutyl)", "ωB97M-V": 192.3, "PBE0-D3(BJ)": 190.4, "r²SCAN-D4": 173.7, "ωB97M(2)": 200.5, "CCSD(T)": 198.6}, {"member": "BiH2(tBu) (X = tBu, tert-butyl)", "ωB97M-V": 169.7, "PBE0-D3(BJ)": 163.0, "r²SCAN-D4": 147.8, "ωB97M(2)": 182.2, "CCSD(T)": 182.7}, {"member": "BiH2(CF3) (X = CF3, trifluoromethyl)", "ωB97M-V": 206.5, "PBE0-D3(BJ)": 193.7, "r²SCAN-D4": 187.5, "ωB97M(2)": 206.1, "CCSD(T)": 204.2}, {"member": "BiH2(vinyl) (X = vinyl, vinyl)", "ωB97M-V": 232.0, "PBE0-D3(BJ)": 229.6, "r²SCAN-D4": 213.3, "ωB97M(2)": 239.5, "CCSD(T)": 235.0}, {"member": "BiH2Ph (X = Ph)", "ωB97M-V": 240.3, "PBE0-D3(BJ)": 236.1, "r²SCAN-D4": 218.3, "ωB97M(2)": 249.5, "CCSD(T)": 244.7}, {"member": "BiH2(SiH3) (X = SiH3, silyl)", "ωB97M-V": 218.0, "PBE0-D3(BJ)": 216.9, "r²SCAN-D4": 203.5, "ωB97M(2)": 220.7, "CCSD(T)": 215.9}, {"member": "BiH2(SiMe3) (X = SiMe3, trimethylsilyl)", "ωB97M-V": 231.7, "PBE0-D3(BJ)": 225.9, "r²SCAN-D4": 212.2, "ωB97M(2)": 234.3, "CCSD(T)": 230.3}, {"member": "BiH2Cl (X = Cl)", "ωB97M-V": 296.5, "PBE0-D3(BJ)": 299.4, "r²SCAN-D4": 299.2, "ωB97M(2)": 294.6, "CCSD(T)": 288.4}, {"member": "BiH2Br (X = Br)", "ωB97M-V": 239.0, "PBE0-D3(BJ)": 252.9, "r²SCAN-D4": 252.3, "ωB97M(2)": 248.7, "CCSD(T)": 244.6}, {"member": "BiH2I (X = I)", "ωB97M-V": 182.0, "PBE0-D3(BJ)": 199.8, "r²SCAN-D4": 193.9, "ωB97M(2)": 195.1, "CCSD(T)": 191.3}, {"member": "BiH2(NCO) (X = NCO, isocyanato)", "ωB97M-V": 275.3, "PBE0-D3(BJ)": 278.8, "r²SCAN-D4": 269.9, "ωB97M(2)": 284.3, "CCSD(T)": 277.2}, {"member": "BiH2(NH2) (X = NH2, amido)", "ωB97M-V": 212.5, "PBE0-D3(BJ)": 210.0, "r²SCAN-D4": 201.3, "ωB97M(2)": 219.2, "CCSD(T)": 213.0}, {"member": "BiH2(NHMe) (X = NHMe, methylamido)", "ωB97M-V": 184.4, "PBE0-D3(BJ)": 180.8, "r²SCAN-D4": 170.4, "ωB97M(2)": 194.1, "CCSD(T)": 190.9}, {"member": "BiH2(NHtBu) (X = NHtBu, tert-butylamido)", "ωB97M-V": 187.1, "PBE0-D3(BJ)": 183.3, "r²SCAN-D4": 171.7, "ωB97M(2)": 197.1, "CCSD(T)": 194.0}, {"member": "BiH2(NMe2) (X = NMe2, dimethylamido)", "ωB97M-V": 160.0, "PBE0-D3(BJ)": 155.9, "r²SCAN-D4": 144.5, "ωB97M(2)": 172.0, "CCSD(T)": 170.5}, {"member": "BiH2(NEtMe) (X = NEtMe, ethylmethylamido)", "ωB97M-V": 158.4, "PBE0-D3(BJ)": 154.8, "r²SCAN-D4": 143.0, "ωB97M(2)": 170.8, "CCSD(T)": 170.1}, {"member": "BiH2(NEt2) (X = NEt2, diethylamido)", "ωB97M-V": 152.9, "PBE0-D3(BJ)": 148.6, "r²SCAN-D4": 136.8, "ωB97M(2)": 165.4, "CCSD(T)": 165.1}, {"member": "BiH2(NiPr2) (X = NiPr2, diisopropylamido)", "ωB97M-V": 151.7, "PBE0-D3(BJ)": 146.9, "r²SCAN-D4": 131.9, "ωB97M(2)": 162.1, "CCSD(T)": 159.9}, {"member": "BiH2(hmds) (X = hmds, bis(trimethylsilyl)amido)", "ωB97M-V": 238.1, "PBE0-D3(BJ)": 232.6, "r²SCAN-D4": 216.0, "ωB97M(2)": 249.1, "CCSD(T)": 247.7}, {"member": "BiH2(OH) (X = OH, hydroxo)", "ωB97M-V": 276.8, "PBE0-D3(BJ)": 272.1, "r²SCAN-D4": 273.5, "ωB97M(2)": 283.6, "CCSD(T)": 278.0}, {"member": "BiH2(OMe) (X = OMe, methoxo)", "ωB97M-V": 222.6, "PBE0-D3(BJ)": 215.1, "r²SCAN-D4": 212.7, "ωB97M(2)": 233.9, "CCSD(T)": 233.5}, {"member": "BiH2(OEt) (X = OEt, ethoxo)", "ωB97M-V": 223.6, "PBE0-D3(BJ)": 215.9, "r²SCAN-D4": 213.6, "ωB97M(2)": 236.4, "CCSD(T)": 236.7}, {"member": "BiH2(OiPr) (X = OiPr, isopropoxo)", "ωB97M-V": 229.2, "PBE0-D3(BJ)": 221.8, "r²SCAN-D4": 218.1, "ωB97M(2)": 240.9, "CCSD(T)": 240.4}, {"member": "BiH2(OtBu) (X = OtBu, tert-butoxo)", "ωB97M-V": 225.8, "PBE0-D3(BJ)": 218.4, "r²SCAN-D4": 214.0, "ωB97M(2)": 236.8, "CCSD(T)": 236.8}, {"member": "BiH2(OSiMe3) (X = OSiMe3, trimethylsiloxo)", "ωB97M-V": 291.9, "PBE0-D3(BJ)": 283.9, "r²SCAN-D4": 278.2, "ωB97M(2)": 302.2, "CCSD(T)": 302.0}, {"member": "BiH2(SH) (X = SH, sulfanyl)", "ωB97M-V": 223.1, "PBE0-D3(BJ)": 228.6, "r²SCAN-D4": 222.2, "ωB97M(2)": 225.6, "CCSD(T)": 220.7}, {"member": "BiH2(SMe) (X = SMe, methanethiolato)", "ωB97M-V": 203.7, "PBE0-D3(BJ)": 208.1, "r²SCAN-D4": 201.0, "ωB97M(2)": 208.5, "CCSD(T)": 205.4}], "agreement": {"margin": 4.0, "all methods": {"on_each_member's_sign": {"agree": 32, "disagree": 0}, "on_each_pair's_order": {"agree": 428, "disagree": 21, "too_close_to_tell": 47}}, "PBE0-D3(BJ) against ωB97M-V": {"on_each_member's_sign": {"agree": 32, "disagree": 0}, "on_each_pair's_order": {"agree": 453, "disagree": 7, "too_close_to_tell": 36}, "mean_difference": -2.31, "mean_absolute_difference_as_percent_of_the_mean_size": 2.5, "mean_absolute_difference_in_changes_between_members_as_percent_of_their_mean_size": 14.0}, "r²SCAN-D4 against ωB97M-V": {"on_each_member's_sign": {"agree": 32, "disagree": 0}, "on_each_pair's_order": {"agree": 436, "disagree": 11, "too_close_to_tell": 49}, "mean_difference": -11.9, "mean_absolute_difference_as_percent_of_the_mean_size": 6.4, "mean_absolute_difference_in_changes_between_members_as_percent_of_their_mean_size": 22.3}, "ωB97M(2) against ωB97M-V": {"on_each_member's_sign": {"agree": 32, "disagree": 0}, "on_each_pair's_order": {"agree": 456, "disagree": 2, "too_close_to_tell": 38}, "mean_difference": 8.23, "mean_absolute_difference_as_percent_of_the_mean_size": 3.9, "mean_absolute_difference_in_changes_between_members_as_percent_of_their_mean_size": 10.2}, "CCSD(T) against ωB97M-V": {"on_each_member's_sign": {"agree": 32, "disagree": 0}, "on_each_pair's_order": {"agree": 454, "disagree": 3, "too_close_to_tell": 39}, "mean_difference": 5.61, "mean_absolute_difference_as_percent_of_the_mean_size": 3.1, "mean_absolute_difference_in_changes_between_members_as_percent_of_their_mean_size": 14.2}}}, {"quantity": "the length of the bond that breaks, in Å", "methods_and_checks": ["Relaxed in PBE0-D3(BJ), in the DFT code. On 33 measured gas-phase bond lengths, PBE0-D3(BJ) is off by a mean of 0.009 Å (0.5%), and passes the marks that were set beforehand."], "members": [{"member": "BiH3 (X = H)", "PBE0-D3(BJ)": 1.785}, {"member": "BiH2Me (X = Me)", "PBE0-D3(BJ)": 2.255}, {"member": "BiH2Et (X = Et)", "PBE0-D3(BJ)": 2.263}, {"member": "BiH2(nPr) (X = nPr, propyl)", "PBE0-D3(BJ)": 2.261}, {"member": "BiH2(iPr) (X = iPr, isopropyl)", "PBE0-D3(BJ)": 2.28}, {"member": "BiH2(iBu) (X = iBu, isobutyl)", "PBE0-D3(BJ)": 2.279}, {"member": "BiH2(tBu) (X = tBu, tert-butyl)", "PBE0-D3(BJ)": 2.294}, {"member": "BiH2(CF3) (X = CF3, trifluoromethyl)", "PBE0-D3(BJ)": 2.31}, {"member": "BiH2(vinyl) (X = vinyl, vinyl)", "PBE0-D3(BJ)": 2.228}, {"member": "BiH2Ph (X = Ph)", "PBE0-D3(BJ)": 2.238}, {"member": "BiH2(SiH3) (X = SiH3, silyl)", "PBE0-D3(BJ)": 2.657}, {"member": "BiH2(SiMe3) (X = SiMe3, trimethylsilyl)", "PBE0-D3(BJ)": 2.669}, {"member": "BiH2Cl (X = Cl)", "PBE0-D3(BJ)": 2.449}, {"member": "BiH2Br (X = Br)", "PBE0-D3(BJ)": 2.599}, {"member": "BiH2I (X = I)", "PBE0-D3(BJ)": 2.806}, {"member": "BiH2(NCO) (X = NCO, isocyanato)", "PBE0-D3(BJ)": 2.141}, {"member": "BiH2(NH2) (X = NH2, amido)", "PBE0-D3(BJ)": 2.148}, {"member": "BiH2(NHMe) (X = NHMe, methylamido)", "PBE0-D3(BJ)": 2.137}, {"member": "BiH2(NHtBu) (X = NHtBu, tert-butylamido)", "PBE0-D3(BJ)": 2.14}, {"member": "BiH2(NMe2) (X = NMe2, dimethylamido)", "PBE0-D3(BJ)": 2.143}, {"member": "BiH2(NEtMe) (X = NEtMe, ethylmethylamido)", "PBE0-D3(BJ)": 2.153}, {"member": "BiH2(NEt2) (X = NEt2, diethylamido)", "PBE0-D3(BJ)": 2.14}, {"member": "BiH2(NiPr2) (X = NiPr2, diisopropylamido)", "PBE0-D3(BJ)": 2.136}, {"member": "BiH2(hmds) (X = hmds, bis(trimethylsilyl)amido)", "PBE0-D3(BJ)": 2.15}, {"member": "BiH2(OH) (X = OH, hydroxo)", "PBE0-D3(BJ)": 2.073}, {"member": "BiH2(OMe) (X = OMe, methoxo)", "PBE0-D3(BJ)": 2.064}, {"member": "BiH2(OEt) (X = OEt, ethoxo)", "PBE0-D3(BJ)": 2.063}, {"member": "BiH2(OiPr) (X = OiPr, isopropoxo)", "PBE0-D3(BJ)": 2.062}, {"member": "BiH2(OtBu) (X = OtBu, tert-butoxo)", "PBE0-D3(BJ)": 2.066}, {"member": "BiH2(OSiMe3) (X = OSiMe3, trimethylsiloxo)", "PBE0-D3(BJ)": 2.057}, {"member": "BiH2(SH) (X = SH, sulfanyl)", "PBE0-D3(BJ)": 2.521}, {"member": "BiH2(SMe) (X = SMe, methanethiolato)", "PBE0-D3(BJ)": 2.504}]}]}